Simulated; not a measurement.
{"film": "amorphous Ga–Zn oxide (Ga:Zn = 1:1)", "defect": "an oxygen vacancy", "method": "Plane-wave PAW DFT in VASP 6.6.1, with the potentials In_d, Ga_d_GW, Zn, O and H, at 450 eV, in a periodic amorphous cell of about 72 metal atoms, made self-consistent at the one k-point (¼, ¼, ¼). Each run begins with a rough one in PBEsol, which in a charged cell gives a BRMIX warning, as it starts from neutral atoms. Every run is a single point at a structure that r²SCAN relaxed in our DFT code, in a cell that a learned potential had quenched. A defect's structure is a minimum from a search about one site. It needn't be the lowest there, nor its charge the stable one. The cell has one defect for about 100 O, and a uniform background cancels any charge. Its O are matched to the perfect film's by the least movement, which also names any vacant site, and a distance from the defect is from the nearest of that site and its H. r²SCAN and LAK are meta-GGAs, and HSE06 is a screened hybrid. A quadrupole coupling, as NMR sees it, is C_Q = eQV_zz/h, where V_zz is the largest principal value in size of the electric field gradient at the nucleus, with the atoms at rest and no spin. η is that tensor's asymmetry, from 0 to 1, and near 1 the sign of C_Q means little. Q is 2.85783 for ²H, −25.58 for ¹⁷O, 772 for ¹¹⁵In, 107 for ⁷¹Ga and 122 for ⁶⁷Zn, in mb (Pyykkö, Mol. Phys. 116, 1328, 2018), the last good to 8%. The cores are frozen, so their polarisation is left out. The atoms described are any H, any hydroxyl's O, the nearest metal to any H on metal and, where electrons are trapped, the nearby metal or pair of metals whose spheres gain most s electrons in r²SCAN. Beside an H, those must also match the metals that hold the electrons in our DFT code. If that leaves no O or no metal, the most changed one is added, which is that within 4 Å whose 1s level the defect moves most, up or down. In, Ga and Zn count as bonded to O within 2.65, 2.35 and 2.5 Å, and to H within 2.45, 2.2 and 2.25, and H to O within 1.3.", "film's_making": "The film is modelled by 8 cubic, periodic and stoichiometric cells of 162 atoms, with no surface and no hydrogen of their own. A learned potential cooled each from a melt, at 10 K/ps from 1,900 to 700 K, at no pressure. r²SCAN relaxed the cells to zero pressure, though a cube keeps a shear stress of about 1 GPa, and aged them: it put a vacancy (neutral, and +2) or a proton at each O, or a hydride beside each metal atom, relaxed, undid that and relaxed again, and kept any form that was over 0.04 eV lower with no O–O or metal–metal bond. A wider search can still find lower ones. A sputtered or ALD film isn't made so, and its structure may differ.", "known_errors": "Against PySCF's r²SCAN with all electrons in 11 small molecules, the gradients at In, Ga and Zn were on average 10 to 12% too small with the usual potentials, and 2 to 4% with semicore ones, which free the next s and p shells. With either they were about 4% too small at O, and 3% too large at H. In four cells of amorphous InGaZnO₄, semicore potentials raised In's by 10%, Ga's by 9% and Zn's by 4%. No value here is corrected for that. In five defects' cells with the usual potentials, a cutoff of 600 eV or four k-points moved an element's in r²SCAN by under 1% on average. No larger cell was tried, and no second code has repeated a film.", "lab_check": "Against seven measured couplings of Zn, Ga and O in crystalline oxides and hydroxides, r²SCAN's median miss was 20%, which misses our bar of 15%, LAK's 20% and HSE06's 18%. r²SCAN's were 20 to 26% too small at three Ga, 43% at the one Zn, and up to 17% too large at three O. With semicore potentials, which we tried afterwards, its median miss was 18%. We found none at In or H, or in a film.", "series": "Quadrupole couplings: oxygen vacancies in amorphous Ga–Zn oxide (Ga:Zn = 1:1)", "cell": {"name": "cell 6, site 89", "atoms_with_no_defect": "Ga36 Zn36 O90", "side_Å": 12.66, "film's_density_g/cm³": 5.17}, "charge": "0", "metals_about_the_vacant_site_in_the_perfect_film": "Ga2Zn", "atoms_within_4_Å_of_the_defect_or_described_below,_by_their_numbers_in_this_cell,_xyz_in_Å": "the vacant site: 0.00 0.00 0.00; Ga 13: 0.02 1.04 1.15; Zn 45: -0.10 0.83 -1.43; Ga 6: 0.60 -2.75 -0.01; O 136: -1.17 -2.64 0.13; Zn 37: -2.59 -1.42 0.10; O 135: -0.04 -0.03 2.96; O 128: 2.93 -0.42 0.09; O 103: 1.86 0.68 -2.25; O 147: 1.72 1.90 1.65; O 79: -0.40 -0.14 -3.10; O 116: -1.16 2.32 1.80; O 157: -2.52 -0.56 1.88; O 100: 1.50 -2.38 -1.52; O 114: 1.42 -2.35 1.66; Ga 15: 2.60 -0.91 -1.66; O 92: -1.67 2.11 -2.01; O 139: -2.87 -0.66 -1.73; Ga 22: 3.12 1.38 0.55; Ga 12: 0.29 -1.84 3.07; Ga 30: -1.75 -1.31 -3.09; Ga 32: -3.25 1.15 -1.90; Zn 67: 3.21 -1.49 1.86", "nuclei": [{"nucleus": "¹⁷O of atom 92", "is": "the most changed O within 4 Å", "neighbours_(and_how_many_O_each_metal_has)": "Ga at 1.85 Å (4 O), Ga at 1.86 Å (4 O), Zn at 2.10 Å (3 O)", "from_the_defect_Å": 3.36, "in_the_perfect_film": "Ga at 1.87 Å (4 O), Ga at 1.88 Å (4 O), Zn at 1.99 Å (4 O)", "moved_from_there_Å": 0.06, "in_the_perfect_film_in_r²SCAN": {"C_Q_MHz": 5.93, "η": 0.07}, "C_Q_MHz": {"r²SCAN": 5.73, "LAK": 5.39, "HSE06": 5.9}, "η": {"r²SCAN": 0.25, "LAK": 0.26, "HSE06": 0.27}}, {"nucleus": "⁷¹Ga of atom 13", "is": "a metal with a share of the trapped electrons", "neighbours": "O at 1.86, 1.97 and 2.11 Å; nearest metal Zn at 2.59 Å", "from_the_defect_Å": 1.55, "in_the_perfect_film": "O at 1.81, 1.83, 1.89 and 1.90 Å; nearest metal Zn at 2.98 Å", "moved_from_there_Å": 0.42, "s_electrons_gained_in_r²SCAN": 0.14, "in_the_perfect_film_in_r²SCAN": {"C_Q_MHz": -14.8, "η": 0.57}, "C_Q_MHz": {"r²SCAN": -30.4, "LAK": -31.6, "HSE06": -31.7}, "η": {"r²SCAN": 0.66, "LAK": 0.64, "HSE06": 0.65}}, {"nucleus": "⁶⁷Zn of atom 45", "is": "a metal with a share of the trapped electrons", "neighbours": "O at 1.96, 2.10 and 2.13 Å; nearest metal Ga at 2.59 Å", "from_the_defect_Å": 1.66, "in_the_perfect_film": "O at 1.92, 1.99, 1.99 and 2.03 Å; nearest metal Zn at 2.98 Å", "moved_from_there_Å": 0.35, "s_electrons_gained_in_r²SCAN": 0.06, "in_the_perfect_film_in_r²SCAN": {"C_Q_MHz": 24.6, "η": 0.19}, "C_Q_MHz": {"r²SCAN": 29.2, "LAK": 29.9, "HSE06": 29.7}, "η": {"r²SCAN": 0.84, "LAK": 0.87, "HSE06": 0.89}}], "other_atoms_within_4_Å": {"columns": "the atom (and its neighbours), its distance from the defect in Å, C_Q in MHz in the perfect film in r²SCAN, the same here in r²SCAN, LAK and HSE06, and η here in r²SCAN", "rows": ["Ga 6 (4 O) 2.81 -14.3 26.5 26.7 27.7 0.95", "O 136 (GaZn2) 2.89 4.19 4.57 4.29 4.73 0.73", "Zn 37 (4 O) 2.95 -17.0 14.2 14.5 14.4 0.87", "O 135 (Ga2Zn2, was Ga2Zn) 2.96 5.25 5.31 5.04 5.44 0.24", "O 128 (Ga2Zn) 2.96 5.03 5.00 4.75 5.12 0.49", "O 103 (Ga2Zn) 3.00 5.18 5.09 4.88 5.22 0.21", "O 147 (Ga3) 3.05 5.98 5.07 4.71 5.27 0.40", "O 79 (GaZn2) 3.13 5.24 5.73 5.39 5.88 0.40", "O 116 (GaZn3) 3.16 -4.25 3.33 3.17 3.40 0.92", "O 157 (Zn4) 3.20 -3.38 -3.89 -3.75 -3.96 0.64", "O 100 (Ga2Zn) 3.20 4.82 5.43 5.03 5.65 0.60", "O 114 (Ga2Zn2) 3.21 2.59 3.95 3.76 4.08 0.80", "Ga 15 (4 O) 3.22 13.1 13.8 13.7 14.2 0.13", "O 139 (Ga2Zn) 3.41 4.54 4.29 4.08 4.44 0.46", "Ga 22 (4 O) 3.46 -17.3 16.9 16.9 17.5 0.89", "Ga 12 (4 O) 3.59 12.2 -14.6 -14.5 -15.1 0.73", "Ga 30 (4 O) 3.79 -11.4 13.7 13.7 14.3 0.98", "Ga 32 (4 O) 3.94 -4.2 4.1 4.1 4.4 0.51", "Zn 67 (4 O) 3.99 35.1 35.5 36.3 35.5 0.03"]}, "run_times": ["r²SCAN ground state, with core levels and field gradients, in VASP, 2 runs (161 to 162 atoms): 445 to 529 s each on 16 vCPUs (AMD EPYC, Intel Xeon).", "LAK ground state, with core levels and field gradients, in VASP (161 atoms): 602 s on 16 vCPUs (AMD EPYC).", "HSE06 ground state, with core levels and field gradients, in VASP (161 atoms): 2,569 s on 16 vCPUs (Intel Xeon)."]}